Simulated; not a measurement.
{"formula": "SrVMoO6", "space_group": "P1", "property": "infrared spectrum", "method": {"name": "r²SCAN+U (U = 1 eV on V and 2.7 eV on Mo), from the harmonic vibrations at Γ and the Born charges, with those charges from Berry phases, and with the electronic permittivity in HSE06", "program": "dft", "known_error": "In our tests of r²SCAN on 200 measured infrared and Raman lines of 41 crystals, half of the frequencies were within 1.6% and nine in ten within 7%, soft ones worst, but no intensity was compared with a measurement; none of those tests was on a magnet."}, "notes": ["In our tests HSE06's electronic permittivity was 5% below the measured one in MnO, and 7 to 25% below PBEsol+U's in four oxides.", "By symmetry, the optical modes are 24A, seen in both Raman and infrared spectra.", "Only a few kinds of bond are examined in naming a mode's motion, so it may also stretch others.", "The lines are at their harmonic, transverse frequencies. Stability away from Γ wasn't calculated. Intensities are areas, averaged over directions and for a mole of the formula as it's written. A relative one has the largest as 100. Only the main shares of the kinetic energy are given.", "The remaining notes are on the crystal's structure and ground state.", "r²SCAN+U can choose the wrong magnetic order, or give one to a crystal that really has none.", "A U can give moments to a compound with one d electron that really has none, as it does the metal SrVO₃, and VO₂, whose ions really pair."], "caution": "The crystal's structure or ground state is in some doubt; see the notes after the results.", "structure": {"cell": {"a": 5.067, "b": 5.121, "c": 5.338, "alpha": 90.75, "beta": 91.43, "gamma": 118.07}, "sites": [["Sr", "1a", 0, 0, 0], ["V", "1a", 0.3291, 0.6701, 0.4457], ["Mo", "1a", 0.6563, 0.317, 0.5235], ["O", "1a", 0.0035, 0.3673, 0.678], ["O", "1a", 0.0034, 0.6081, 0.284], ["O", "1a", 0.3802, 0.0017, 0.6888], ["O", "1a", 0.4078, 0.3837, 0.2757], ["O", "1a", 0.6221, 0.6167, 0.6872], ["O", "1a", 0.6173, -0.0036, 0.2845]], "relaxed_in": "r²SCAN+U (U = 1 eV on V and 2.7 eV on Mo)", "starting_structure": "a calculated one from the Alexandria database"}, "values": {"infrared_active_lines": 24, "strongest_line_cm-1": 577, "its_intensity_km_per_mol": 1401, "total_intensity_km_per_mol": 10145, "highest_polar_longitudinal_frequency_cm-1": 862, "lines": [{"frequency_cm-1": 113, "symmetry": "A", "relative_intensity": 14, "raman_active": true, "kinetic_energy": "Sr 66%, O 18%"}, {"frequency_cm-1": 123, "symmetry": "A", "relative_intensity": 13, "raman_active": true, "kinetic_energy": "Sr 59%, O 28%"}, {"frequency_cm-1": 133, "symmetry": "A", "relative_intensity": 8, "raman_active": true, "kinetic_energy": "Sr 64%, O 22%"}, {"frequency_cm-1": 162, "symmetry": "A", "relative_intensity": 17, "raman_active": true, "kinetic_energy": "O 70%"}, {"frequency_cm-1": 172, "symmetry": "A", "relative_intensity": 3, "raman_active": true, "kinetic_energy": "Mo 38%, V 30%, O 27%"}, {"frequency_cm-1": 206, "symmetry": "A", "relative_intensity": 0, "raman_active": true, "kinetic_energy": "O 85%"}, {"frequency_cm-1": 235, "symmetry": "A", "relative_intensity": 47, "raman_active": true, "kinetic_energy": "O 60%, Mo 33%"}, {"frequency_cm-1": 249, "symmetry": "A", "relative_intensity": 46, "raman_active": true, "kinetic_energy": "O 74%"}, {"frequency_cm-1": 254, "symmetry": "A", "relative_intensity": 27, "raman_active": true, "kinetic_energy": "O 73%"}, {"frequency_cm-1": 269, "symmetry": "A", "relative_intensity": 13, "raman_active": true, "kinetic_energy": "O 88%"}, {"frequency_cm-1": 307, "symmetry": "A", "relative_intensity": 19, "raman_active": true, "kinetic_energy": "O 57%, Mo 25%, V 18%"}, {"frequency_cm-1": 325, "symmetry": "A", "relative_intensity": 42, "raman_active": true, "kinetic_energy": "O 57%, V 42%"}, {"frequency_cm-1": 369, "symmetry": "A", "relative_intensity": 63, "raman_active": true, "kinetic_energy": "O 84%, V 15%"}, {"frequency_cm-1": 397, "symmetry": "A", "relative_intensity": 27, "raman_active": true, "kinetic_energy": "O 81%"}, {"frequency_cm-1": 462, "symmetry": "A", "relative_intensity": 13, "raman_active": true, "kinetic_energy": "O 90%", "motion": "stretches V–O"}, {"frequency_cm-1": 464, "symmetry": "A", "relative_intensity": 14, "raman_active": true, "kinetic_energy": "O 92%"}, {"frequency_cm-1": 491, "symmetry": "A", "relative_intensity": 35, "raman_active": true, "kinetic_energy": "O 92%"}, {"frequency_cm-1": 568, "symmetry": "A", "relative_intensity": 30, "raman_active": true, "kinetic_energy": "O 94%"}, {"frequency_cm-1": 577, "symmetry": "A", "relative_intensity": 100, "raman_active": true, "kinetic_energy": "O 84%", "motion": "stretches Mo–O"}, {"frequency_cm-1": 606, "symmetry": "A", "relative_intensity": 69, "raman_active": true, "kinetic_energy": "O 82%", "motion": "stretches Mo–O and V–O"}, {"frequency_cm-1": 686, "symmetry": "A", "relative_intensity": 56, "raman_active": true, "kinetic_energy": "O 87%", "motion": "stretches Mo–O"}, {"frequency_cm-1": 704, "symmetry": "A", "relative_intensity": 44, "raman_active": true, "kinetic_energy": "O 85%", "motion": "stretches Mo–O"}, {"frequency_cm-1": 761, "symmetry": "A", "relative_intensity": 11, "raman_active": true, "kinetic_energy": "O 88%", "motion": "stretches V–O"}, {"frequency_cm-1": 808, "symmetry": "A", "relative_intensity": 12, "raman_active": true, "kinetic_energy": "O 95%", "motion": "stretches Mo–O"}]}, "ground_state": {"method": "r²SCAN+U", "program": "dft", "energy_above_hull_meV_per_atom": 94, "magnetic_order": "ferromagnetic", "kind_of_order_is_decided_in_this_method": false}, "notes_on_the_results": {"notes": ["The Born charges, as means over directions and each element's atoms, are 2.82 for Sr, 4.32 for V, 6.27 for Mo and −2.24 for O. A line's dipole needn't follow from the mean Born charges, since their principal values run from 1.66 to 5.98 for V, from 3.54 to 8.13 for Mo and from −4.10 to −0.82 for O.", "The remaining notes are on the crystal's structure and ground state.", "The magnetic order is undecided, since the lowest states are too close to rank with confidence."]}, "run_times": {"this_property": ["r²SCAN+U finite-difference Γ-point phonons with their ground state (9 atoms, 180 k-points, spin-polarised): 7.9 min on 16 vCPUs (Intel Xeon).", "r²SCAN+U single point with Berry-phase polarisation, 55 runs (9 atoms, 448 k-points, spin-polarised): 21 s to 1.7 min each on 16 vCPUs, summing to 31 min.", "HSE06 single point (9 atoms, 80 k-points, spin-polarised): 3.1 min on 16 vCPUs (Intel Xeon).", "HSE06 DFPT permittivity and Born charges with their ground state (9 atoms, 80 k-points, further k-points of its own for the field's response, spin-polarised): 6.6 min on 32 vCPUs (Intel Xeon).", "Together these used 15 vCPU-hours."]}}